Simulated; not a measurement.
{"formula": "C17H14ClN3O4", "space_group": "C2/c", "property": "effective masses", "method": {"name": "r²SCAN+rVV10 without spin–orbit coupling or phonons, as the bare bands' conductivity masses, averaged over each edge's carriers at 300 K", "program": "The DFT code and BoltzTraP2 26.3.1"}, "notes": ["A carrier's mass is the harmonic mean over directions.", "The distance to the next band is the least at one k-point, among the states within 0.1 eV of the edge.", "Values are capped at 50 mₑ. A heavier mass is only rough, and the interpolation's noise can make it far too light.", "Coordinates of k are in the reciprocal axes of the conventional cell.", "The remaining notes are on the crystal's structure and ground state.", "In a crystal of molecules, the gap in r²SCAN+rVV10 was typically 35 to 45% narrower than by G₀W₀ in our tests."], "structure": {"cell": {"a": 10.269, "b": 22.914, "c": 6.469, "beta": 99.25}, "sites": [["C", "4e", 0, 0.2439, 0.25], ["C", "8f", 0.0669, 0.1486, 0.7702], ["C", "8f", 0.0712, 0.0407, 0.7722], ["C", "8f", 0.1157, 0.1532, 0.2774], ["C", "8f", 0.1184, 0.2133, 0.2781], ["C", "8f", 0.1385, 0.095, 0.7923], ["C", "8f", 0.1589, 0.4585, 0.1393], ["C", "8f", 0.223, 0.4058, 0.1631], ["C", "8f", 0.2341, 0.49, 0.6638], ["H", "4e", 0, 0.0795, 0.25], ["H", "4e", 0, 0.2911, 0.25], ["H", "8f", 0.0524, 0.4605, 0.1009], ["H", "8f", 0.121, 0.1894, 0.7888], ["H", "8f", 0.2038, 0.1267, 0.2971], ["H", "8f", 0.2128, 0.2352, 0.2957], ["H", "8f", 0.1688, 0.3651, 0.1445], ["H", "8f", 0.1837, 0.4482, 0.6469], ["O", "8f", 0.0574, 0.3643, 0.6042], ["O", "8f", 0.1021, 0.2915, 0.8658], ["N", "4e", 0, 0.1249, 0.25], ["N", "8f", 0.1355, 0.011, 0.2932], ["Cl", "4e", 0, 0.6721, 0.25]], "relaxed_in": "r²SCAN+rVV10", "starting_structure": "a measured one from the Crystallography Open Database"}, "values": {"electron_mass_mₑ": 6.2, "electron_masses_by_direction_mₑ": {"at 6° from c": 3.4, "at 6° from the normal to the bc plane": 5.4, "along b": "over 50"}, "electron_density_of_states_mass_mₑ": 5.7, "effective_density_of_conduction_states_at_300_K_per_cm3": 3.4e+20, "conduction_bottom_at": "zone-boundary point k = (0.5, 0.5, 0)", "distance_to_the_next_conduction_band_eV": 0.0, "hole_mass_mₑ": 10, "hole_masses_by_direction_mₑ": {"along c": 3.7, "normal to the bc plane": 32, "along b": "over 50"}, "hole_density_of_states_mass_mₑ": 9.1, "effective_density_of_valence_states_at_300_K_per_cm3": 6.9e+20, "valence_top_at": "Γ", "distance_to_the_next_valence_band_eV": 0.02}, "ground_state": {"method": "r²SCAN+rVV10", "program": "dft", "energy_above_hull_meV_per_atom": 438, "magnetic_order": "none"}, "notes_on_the_results": {"notes": ["Electrons, whose edge lies at the zone-boundary point k = (0.5, 0.5, 0): 3.42 mₑ at 6° from c, 5.41 at 6° from the normal to the bc plane and 120 along b, with a harmonic mean of 6.18. Their density-of-states mass, with all bands and valleys, is 5.70 mₑ. At the edge's own wavevector, the next band lies 0.06 eV higher. Among the states within 0.1 eV of the edge, that vertical distance falls to zero.", "Holes, whose edge lies at Γ: 3.71 mₑ along c, 31.8 normal to the bc plane and 2800 along b, with a harmonic mean of 9.97. Their density-of-states mass, with all bands and valleys, is 9.09 mₑ. At the edge's own wavevector, the next band lies 0.10 eV lower. Among the states within 0.1 eV of the edge, that vertical distance falls to about 0.02 eV.", "The remaining notes are on the crystal's structure and ground state.", "Its volume ends 8% smaller than in the measured structure from which it began. The calculation leaves out thermal and zero-point expansion."], "on_the_method": {"known_error": "We have no test on crystals of molecules or on bands as narrow as its electrons' and holes', whose masses depend strongly on the functional, and whose real carriers often hop as small polarons."}}, "run_times": {"this_property": ["r²SCAN+rVV10 single point with band energies, 6 runs (78 atoms, 15 k-points): from 8 s (bands at 1 k-point) to 1.7 min (bands at 206 k-points) on 16 vCPUs, summing to 5.5 min.", "BoltzTraP2, band interpolation and Boltzmann transport (78 atoms, 10 bands, 239 irreducible k-points): 3 s on 4 vCPUs (Intel Xeon).", "Together these used 89 vCPU-minutes."]}}